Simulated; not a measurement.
{"formula": "Sr2Mg2GeSi", "space_group": "P-6m2", "property": "Bader charges", "method": {"name": "r²SCAN, with Bader's analysis of the density", "program": "our DFT code", "known_error": "In our tests on over 100 crystals, our DFT code's and VASP's mean charges of an element differed by 0.01 e in the median, and by about 0.3 e at most, in perchlorates, where our DFT code's match a calculation with all the electrons."}, "notes": ["A Bader charge is not an oxidation state: in a salt it's usually smaller, and in an alloy it also counts how the atoms share the space.", "Our own script averages the atoms' charges, and gives any maximum of the density on a bond between two like atoms of a non-metal or metalloid to those atoms."], "caution": "The crystal's structure or ground state is in some doubt; see the notes after the results.", "values": {"mean_charges_e": {"Sr": 1.35, "Mg": 1.38, "Ge": -2.72, "Si": -2.75}, "mean_basin_volumes_Å3": {"Sr": 21.2, "Mg": 9.4, "Ge": 50.4, "Si": 50.4}}, "structure": {"cell": {"a": 4.631, "c": 8.719}, "sites": [["Sr", "2g", 0, 0, 0.2492], ["Mg", "1c", "1/3", "2/3", 0], ["Mg", "1f", "2/3", "1/3", 0.5], ["Ge", "1d", "1/3", "2/3", 0.5], ["Si", "1e", "2/3", "1/3", 0]], "relaxed_in": "r²SCAN", "starting_structure": "a calculated one from the Open Quantum Materials Database"}, "ground_state": {"method": "r²SCAN", "program": "our DFT code", "energy_above_hull_meV_per_atom": 74, "magnetic_order": "none"}, "notes_on_the_results": {"notes": ["The remaining notes are on the crystal's structure and ground state.", "Another structure of this formula, one from OQMD in space group P4mm, lies 74 meV per atom below the crystal.", "In r²SCAN, a gap as narrow as this crystal's is often half the real one, or less."]}, "run_times": {"this_property": ["Our DFT code, r²SCAN single point with Bader charges (6 atoms, 320 k-points): 14 s on 4 vCPUs (Intel Xeon)."]}}